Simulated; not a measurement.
{"formula": "C6H5N3O3", "space_group": "P2_1/c", "property": "refractive index and optical absorption", "method": {"name": "r²SCAN+rVV10 by independent particles, moved to HSE06's gap, without excitons, local fields, phonons or spin–orbit coupling", "program": "dft", "known_error": "In our tests on three crystals of molecules or rare-gas atoms the refractive index was 6 to 9% too high, partly because their relaxed cells are denser than the measured ones."}, "notes": ["Local fields, which are strong in a molecule or a molecular ion, would lower the index most along its bonds, and can halve the birefringence, though they hardly changed a carbonate's.", "The onsets rest on HSE06's gap, which is too narrow in such crystals, and leave out excitons, which lower a real edge and so take back much of that error, or reverse it. In our two tests, that gap lay 0.3 and 0.4 eV above the measured edge of absorption.", "Coordinates of k are in the reciprocal axes of the conventional cell.", "The remaining notes are on the crystal's structure and ground state.", "In a crystal of molecules, the gap in r²SCAN+rVV10 was typically 35 to 45% narrower than by G₀W₀ in our tests."], "values": {"refractive_index_at_long_wavelengths": 1.74, "electronic_permittivity": 3.01, "refractive_index_at_589_nm": 1.78, "refractive_index_at_589_nm_by_polarisation": {"at 49° from c": 1.54, "at 34° from a": 1.76, "along b": 2.0}, "birefringence_at_long_wavelengths": 0.425, "birefringence_at_589_nm": 0.462, "abbe_number": 25, "onset_of_direct_absorption_at_1_per_μm_eV": 3.85, "onset_above_band_gap_eV": 0.04, "onset_of_direct_absorption_at_10_per_μm_eV": 4.86, "direct_absorption_at_589_nm_per_μm": 0, "efficiency_of_an_ideal_solar_cell_0.5_μm_thick_by_direct_absorption_percent": 0.2}, "structure": {"cell": {"a": 6.131, "b": 13.152, "c": 8.823, "beta": 104.99}, "sites": [["C", "4e", 0.0723, 0.2015, 0.4017], ["C", "4e", 0.089, 0.1959, 0.8753], ["C", "4e", 0.2288, 0.0302, 0.3918], ["C", "4e", 0.2329, 0.1371, 0.3649], ["C", "4e", 0.403, 0.1762, 0.3027], ["C", "4e", 0.4103, 0.2202, 0.7803], ["H", "4e", 0.0278, 0.64, 0.6015], ["H", "4e", 0.0613, 0.6725, 0.0508], ["H", "4e", 0.2614, 0.0798, 0.8044], ["H", "4e", 0.4618, 0.6836, 0.7653], ["H", "4e", 0.4706, 0.6271, 0.2244], ["O", "4e", 0.2381, 0.5385, 0.2882], ["O", "4e", 0.2716, 0.5271, 0.5397], ["O", "4e", 0.268, 0.6751, 0.429], ["N", "4e", 0.2338, 0.5565, 0.9138], ["N", "4e", 0.2551, 0.1603, 0.8168], ["N", "4e", 0.2601, 0.5807, 0.4217]], "relaxed_in": "r²SCAN+rVV10", "starting_structure": "a measured one from the Crystallography Open Database"}, "ground_state": {"method": "r²SCAN+rVV10", "program": "dft", "energy_above_hull_meV_per_atom": 482, "magnetic_order": "none"}, "notes_on_the_results": {"notes": ["Every transition is moved up by 1.33 eV, which makes the least direct gap 3.81 eV, as in HSE06. That is also its band gap.", "The transition across r²SCAN+rVV10's least direct gap, at the zone-boundary point k = (0.5, 0, 0), is weak: its Kane energy 2|p|²/m is 0.02 eV, as a mean over polarisations. The first transition at that point whose mean Kane energy is 1 eV or more lies 1.80 eV higher.", "Some polarisation reaches 1 per μm at 3.82 eV, and at 3.91 eV all of them do, a spread of 0.09 eV. The first polarisation lies along b and the last at 6° from c, 90° apart.", "Up to 11 eV, the mean ε₂, smoothed by 0.1 eV, has peaks of 0.39 at 4.0 eV, 5.3 at 6.2 eV, 4.8 at 7.1 eV and 4.3 at 9.8 eV.", "The remaining notes are on the crystal's structure and ground state.", "Its volume ends 8% smaller than in the measured structure from which it began. The calculation leaves out thermal and zero-point expansion."]}, "run_times": {"this_property": ["HSE06 single point with band energies (68 atoms, 12 k-points, bands at 6 k-points): 18 s on 32 vCPUs (AMD EPYC).", "r²SCAN+rVV10 single point with independent-particle optics (68 atoms, 36 k-points, 18-point k-mesh for the optics, 289 bands, k·p interpolation between the k-points): 51 s on 16 vCPUs (AMD EPYC).", "r²SCAN+rVV10 single point with independent-particle optics (68 atoms, 36 k-points, 1 k-point for the optics, 88 empty bands): 30 s on 16 vCPUs (AMD EPYC).", "Together these used 31 vCPU-minutes."]}}